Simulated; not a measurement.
{"series": "Capture at the (0/-1) level of interstitials in wurtzite AlN", "what_changes": "the atom that is put in", "about": "These values are gathered from the members' own records, and the series may have further members that aren't given here. A pair of members is compared in the methods that have both. The methods disagree on it if two put it in opposite orders, each by more than any stated margin, and it's otherwise too close to tell if one is within that margin. Signs are counted likewise. A percentage is null where the mean size is within the margin. Agreement between methods doesn't show that they're right.", "quantities": [{"quantity": "the level above the valence band, in eV", "methods_and_checks": ["DFT, in supercells of 120 to 224 sites, with the screened hybrid HSE06, r²SCAN with 1/ε∞ of exact exchange (DD-r²SCAN), the middle-range hybrid HISS and plain r²SCAN. Each has its own band edges and its own curves, along the line between the two charges' minima. A small v is a vacancy. HSE06's levels passed their lab check, missing 55 measured ones, mostly in Si, Ge and GaN, by 0.13 eV on average (10% of the gap), while HISS's and r²SCAN's failed it. HSE06's differences within a host missed by 0.14 eV, nearly their own mean size, its only three in oxides were about 0.4 eV too shallow, and no gate oxide or silicon nitride was checked."], "members": [{"member": "H_i", "note": "0 is never the stable charge.", "HSE06": 2.38, "DD-r²SCAN": 2.88, "HISS": 2.79, "r²SCAN": 1.87}, {"member": "C_i", "note": "Its own record has further notes.", "HSE06": 3.59, "DD-r²SCAN": 4.16, "HISS": 4.1, "r²SCAN": 3.08}, {"member": "N_i", "note": "Its own record has further notes.", "HSE06": 2.7, "DD-r²SCAN": 3.23, "HISS": 3.21, "r²SCAN": 2.13}, {"member": "O_i", "note": "-1 is never the stable charge. Its own record has further notes.", "HSE06": 3.95, "DD-r²SCAN": 4.35, "HISS": 4.53, "r²SCAN": 3.16}], "agreement": {"margin": 0.03, "all methods": {"on_each_member's_sign": {"agree": 4, "disagree": 0}, "on_each_pair's_order": {"agree": 6, "disagree": 0}}, "DD-r²SCAN against HSE06": {"on_each_member's_sign": {"agree": 4, "disagree": 0}, "on_each_pair's_order": {"agree": 6, "disagree": 0}, "mean_difference": 0.5, "mean_absolute_difference_as_percent_of_the_mean_size": 15.8, "mean_absolute_difference_in_changes_between_members_as_percent_of_their_mean_size": 9.6}, "HISS against HSE06": {"on_each_member's_sign": {"agree": 4, "disagree": 0}, "on_each_pair's_order": {"agree": 6, "disagree": 0}, "mean_difference": 0.502, "mean_absolute_difference_as_percent_of_the_mean_size": 15.9, "mean_absolute_difference_in_changes_between_members_as_percent_of_their_mean_size": 9.1}, "r²SCAN against HSE06": {"on_each_member's_sign": {"agree": 4, "disagree": 0}, "on_each_pair's_order": {"agree": 6, "disagree": 0}, "mean_difference": -0.595, "mean_absolute_difference_as_percent_of_the_mean_size": 18.9, "mean_absolute_difference_in_changes_between_members_as_percent_of_their_mean_size": 16.1}}}, {"quantity": "the mean of the two charges' relaxation energies, in eV", "methods_and_checks": ["DFT, in supercells of 120 to 224 sites, with the screened hybrid HSE06, r²SCAN with 1/ε∞ of exact exchange (DD-r²SCAN), the middle-range hybrid HISS and plain r²SCAN. Each has its own band edges and its own curves, along the line between the two charges' minima. A small v is a vacancy. These missed their lab check: 20 in HSE06, mostly in GaN, were too large by 0.17 eV on average (53% of their mean), as an offset and not a factor, though changes within a host were good to 28%."], "members": [{"member": "H_i", "note": "0 is never the stable charge.", "HSE06": 1.31, "DD-r²SCAN": 1.41, "HISS": 1.48, "r²SCAN": 1.19}, {"member": "C_i", "note": "Its own record has further notes.", "HSE06": 1.12, "DD-r²SCAN": 1.19, "HISS": 1.22, "r²SCAN": 1.08}, {"member": "N_i", "note": "Its own record has further notes.", "HSE06": 1.27, "DD-r²SCAN": 1.35, "HISS": 1.39, "r²SCAN": 1.2}, {"member": "O_i", "note": "-1 is never the stable charge. Its own record has further notes. HSE06's, DD-r²SCAN's, HISS's and r²SCAN's rest on an extended curve.", "HSE06": 3.66, "DD-r²SCAN": 3.84, "HISS": 4.12, "r²SCAN": 3.31}], "agreement": {"margin": 0.03, "all methods": {"on_each_member's_sign": {"agree": 4, "disagree": 0}, "on_each_pair's_order": {"agree": 5, "disagree": 0, "too_close_to_tell": 1}}, "DD-r²SCAN against HSE06": {"on_each_member's_sign": {"agree": 4, "disagree": 0}, "on_each_pair's_order": {"agree": 6, "disagree": 0}, "mean_difference": 0.107, "mean_absolute_difference_as_percent_of_the_mean_size": 5.8, "mean_absolute_difference_in_changes_between_members_as_percent_of_their_mean_size": 4.6}, "HISS against HSE06": {"on_each_member's_sign": {"agree": 4, "disagree": 0}, "on_each_pair's_order": {"agree": 6, "disagree": 0}, "mean_difference": 0.212, "mean_absolute_difference_as_percent_of_the_mean_size": 11.5, "mean_absolute_difference_in_changes_between_members_as_percent_of_their_mean_size": 14.8}, "r²SCAN against HSE06": {"on_each_member's_sign": {"agree": 4, "disagree": 0}, "on_each_pair's_order": {"agree": 5, "disagree": 0, "too_close_to_tell": 1}, "mean_difference": -0.145, "mean_absolute_difference_as_percent_of_the_mean_size": 7.9, "mean_absolute_difference_in_changes_between_members_as_percent_of_their_mean_size": 12.8}}}, {"quantity": "the classical barrier to capturing an electron, in eV, where the level is in the gap and the curves give one under 2.5", "methods_and_checks": ["DFT, in supercells of 120 to 224 sites, with the screened hybrid HSE06, r²SCAN with 1/ε∞ of exact exchange (DD-r²SCAN), the middle-range hybrid HISS and plain r²SCAN. Each has its own band edges and its own curves, along the line between the two charges' minima. A small v is a vacancy. These missed their lab check: half of 16 in HSE06 were 0.12 to 2.3 eV where the measured activation energy is under 0.09, so a high one doesn't show that the real capture is slow."], "members": [{"member": "H_i", "note": "0 is never the stable charge."}, {"member": "C_i", "note": "Its own record has further notes.", "HSE06": 0.17, "DD-r²SCAN": 0.37, "HISS": 0.37, "r²SCAN": 0.11}, {"member": "N_i", "note": "Its own record has further notes. HSE06's is not found, as the level stops moving."}, {"member": "O_i", "note": "-1 is never the stable charge. Its own record has further notes. HSE06's, DD-r²SCAN's, HISS's and r²SCAN's rest on an extended curve."}]}, {"quantity": "the classical barrier to capturing a hole, in eV, where the level is in the gap and the curves give one under 2.5", "methods_and_checks": ["DFT, in supercells of 120 to 224 sites, with the screened hybrid HSE06, r²SCAN with 1/ε∞ of exact exchange (DD-r²SCAN), the middle-range hybrid HISS and plain r²SCAN. Each has its own band edges and its own curves, along the line between the two charges' minima. A small v is a vacancy. These missed their lab check: half of 16 in HSE06 were 0.12 to 2.3 eV where the measured activation energy is under 0.09, so a high one doesn't show that the real capture is slow."], "members": [{"member": "H_i", "note": "0 is never the stable charge."}, {"member": "C_i", "note": "Its own record has further notes. HSE06's is over 2.5.", "r²SCAN": 1.95}, {"member": "N_i", "note": "Its own record has further notes. DD-r²SCAN's rests on an extended curve."}, {"member": "O_i", "note": "-1 is never the stable charge. Its own record has further notes."}]}]}